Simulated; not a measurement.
{"formula": "La3Pd8Zn", "space_group": "R3m", "property": "orbital make-up of the electronic states", "method": {"name": "r²SCAN, with Löwdin's projections of the states", "program": "our DFT code", "known_error": "In our tests on 61 crystals, our DFT code and VASP agreed within 0.05 eV on a centre and 1 point on a share nine times in ten, but another choice of orbitals often changes a share by 10 to 60% of itself, and typically moves a centre by 0.1 eV, or by 0.3 for an early metal's d and 0.7 for a metal's p."}, "notes": ["Our DFT code projects the states on free atoms' orbitals, made orthogonal by Löwdin's method, and our own script averages over energy, so counts and shares are approximate.", "A shell's centre is the mean energy of the middle 80% of its filled states, over all its element's atoms, and its marks are the means around their 10% and 90% points. Its count includes its share of the bonds, so a formally empty shell has one too.", "In our tests against measurement (in arXiv:1505.05245 and arXiv:2007.11150), r²SCAN put the d states of Zn and Cd 1.6 to 3.2 eV too high.", "Energies are from the Fermi level, and states are counted down to −12 eV, or −17 for La 5d and Zn 3d. A shell may have gaps between its marks, so its centre is a mean and needn't be a level. Weight in a distant band can pull a mark far out, and the centre too.", "Densities of states are of both spins, and are converged to about 5%, except beside narrow peaks and in dips. Those at the Fermi level are averaged over about 0.1 eV, so beside a steep edge they take in its tail.", "The rest of the states lies in shells that aren't named, such as most elements' outer s, or in no orbital, as between the atoms. Most metals' empty p shells aren't projected on, so their neighbours' counts and shares take in part of that weight.", "The d shell of La is wide enough to take in part of the neighbours' states, so its weight in the filled states and at the Fermi level can be too high.", "The f shell of La is empty in the free atom, so its count is mixed in from other states, and its weight in the filled states and at the Fermi level depends much on the projection."], "structure": {"cell": {"a": 5.475, "c": 26.852}, "sites": [["La", "3a", 0, 0, 0], ["La", "3a", 0, 0, 0.1313], ["La", "3a", 0, 0, 0.5259], ["Pd", "3a", 0, 0, 0.3206], ["Pd", "3a", 0, 0, 0.8212], ["Pd", "9b", 0.1663, 0.8337, 0.4044], ["Pd", "9b", 0.1683, 0.8317, 0.9044], ["Zn", "3a", 0, 0, 0.6559]], "relaxed_in": "r²SCAN", "starting_structure": "a calculated one from the Alexandria database"}, "values": {"filled_shells": {"La 5d": {"electrons_per_atom": 2.1, "centre_eV": -2.88, "lower_mark_eV": -4.8, "upper_mark_eV": -0.6}, "La 4f": {"electrons_per_atom": 0.2, "centre_eV": -2.43, "lower_mark_eV": -4.3, "upper_mark_eV": -0.6}, "Pd 4d": {"electrons_per_atom": 9.3, "centre_eV": -3.05, "lower_mark_eV": -4.6, "upper_mark_eV": -1.5}, "Zn 3d": {"electrons_per_atom": 10.0, "centre_eV": -7.42, "lower_mark_eV": -7.5, "upper_mark_eV": -7.4}}, "states_at_the_fermi_level_per_eV_per_atom": 0.38, "mean_states_per_eV_per_atom_in_ranges_from_the_fermi_level": {"−1.5 to 0 eV": 0.55, "−0.3 to 0 eV": 0.36, "0 to 0.3 eV": 0.39, "0 to 1.5 eV": 0.63}, "shares_at_the_fermi_level_percent": {"La 5d": 32, "Pd 4d": 29, "La 4f": 3, "the rest": 36}, "states_at_the_fermi_level_per_eV_per_atom_of_its_element": {"La 5d": 0.48, "La 4f": 0.051, "Pd 4d": 0.16, "Zn 3d": 0.003}}, "ground_state": {"method": "r²SCAN", "program": "our DFT code", "energy_above_hull_meV_per_atom": 87, "magnetic_order": "none"}, "notes_on_the_results": {"notes": ["Within 1.5 eV of the Fermi level the density of states, per eV and atom and averaged over about 0.1 eV, is highest (1.10) at the upper end of that range. Within 1.5 eV of the Fermi level it is lowest (0.23) at −0.30 eV."]}, "run_times": {"this_property": ["Our DFT code, r²SCAN single point with density of states (12 atoms, 8×8×8 k-mesh, 14×14×14 k-mesh for the density of states): 3.3 min on 16 vCPUs (Intel Xeon)."]}}